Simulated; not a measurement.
{"formula": "Ca2Y2Rh3", "space_group": "R-3m", "property": "optical response and colour of a metal", "method": {"name": "r²SCAN", "program": "dft", "known_error": "In our tests on 21 metals, its reflectance near 633 nm missed the measured one by 4 percentage points in the median, but by 19 to 28 in copper, TiN and AuAl₂, and in an earlier test by 38 in VN."}, "notes": ["The spectrum is that of independent particles, without local fields or spin–orbit coupling. The free electrons' damping isn't calculated, but taken as 0.1 eV. The transitions between bands are smeared by 0.1 eV, and their lifetimes, which would smooth peaks and dips, are left out.", "A reflectance is a flat surface's at normal incidence, and the colour is that of its mirror reflection in daylight. They and ε are means over polarisations. The film is free-standing and has that mean ε, and the sunlight is AM1.5G. The sphere is far smaller than the wavelength, and a value for a range is a mean over photon energy.", "The lowest plasmon is taken as the first energy at which ε₁ rises through zero with an ε₂ under 2, or under 5 if that zero is sharp. The strongest peak of energy loss can lie far higher. Over 8 eV ε₁ often grazes zero, so the plasmon can be many eV wide, and another zero could have counted. Its energy hasn't been tested against measurement."], "values": {"unscreened_plasma_energy_of_free_electrons_eV": 3.17, "least_unscreened_plasma_energy_over_polarisations_eV": 2.81, "polarisation_of_plasmon_and_onset": "across c", "lowest_plasmon_eV": 10.68, "interband_onset_eV": null, "reflectance_percent": {"450 nm": 40, "550 nm": 51, "633 nm": 58, "650 nm": 59}, "permittivity_at_633_nm": {"ε1": -6.2, "ε2": 12}, "interband_ε2": {"0.5 eV": 58, "0.75 eV": 65, "1 eV": 56, "1.25 eV": 31, "1.5 eV": 18, "2 eV": 12, "3 eV": 7.6, "5 eV": 7.7}, "plasmonic_quality_−ε1/ε2_at_633_nm": 0.5, "colour_CIELAB": {"L*": 77, "a*": 2, "b*": 12, "C*": 12}, "sunlight_absorbed_by_an_opaque_piece_percent": 40, "daylight_through_a_10_nm_film_percent": 40, "width_of_hyperbolic_range_eV": 0.0, "absorption_of_a_small_sphere_in_water_um2_per_um3": {"400 to 700 nm": 27, "700 to 1350 nm": 5.4}, "mean_interband_ε2_from_800_to_2500_nm": 46}, "structure": {"cell": {"a": 4.768, "c": 24.442}, "sites": [["Ca", "6c", 0, 0, 0.126], ["Y", "6c", 0, 0, 0.3757], ["Rh", "3a", 0, 0, 0], ["Rh", "6c", 0, 0, 0.2586]], "relaxed_in": "r²SCAN", "starting_structure": "a calculated one from the Alexandria database"}, "ground_state": {"method": "r²SCAN", "program": "dft", "energy_above_hull_meV_per_atom": 54, "magnetic_order": "none"}, "notes_on_the_results": {"notes": ["The free electrons' plasma energy is 3.17 eV (3.3 across c and 2.8 along c). The plasmon is given for light polarised across c, where the crystal conducts best. That polarisation's ε₁ first rises through zero at 0.38 eV, but with an ε₂ of 70 that is too damped to count as a plasmon. The lowest zero that is sharp, or has little loss, is the plasmon at 10.68 eV.", "Up to 8 eV, the mean ε₂ of the transitions between bands has a local peak of 65 at 0.7 eV. For light polarised across c, the ε₂ of the transitions between bands is already over 1 at 0.3 eV, the lowest energy that is looked at, so no onset is given. A clear window, in which it stays under 1 just above the plasmon, is looked for only where the plasmon lies under 5 eV.", "At 633 nm, depending on the polarisation, it reflects 60% across c and 54% along c, a contrast of 6 points.", "The absorption of a small sphere of it in water has no strong, clear peak between 0.5 and 5 eV, but rises to 62 μm² per μm³ by 5 eV. The sphere's plasmon needs ε₁ near −3.5 and a small ε₂.", "From 4.72 eV to 5.02 eV, ε₁ is negative for one polarisation and positive for another, and that is the widest of several such stretches. But to count as hyperbolic it has to be larger in size than ε₂ in both, and no such range is 0.05 eV wide. Within that stretch it comes nearest at 4.89 eV, where ε is −0.83 + 8.1i across c and 0.80 + 8.1i along c."]}, "run_times": {"this_property": ["r²SCAN single point with independent-particle optics (7 atoms, 400 k-points, 128 bands, k·p interpolation between the k-points): 71 s on 4 vCPUs (AMD EPYC)."]}}